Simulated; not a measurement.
{"formula": "Ba2P6O17", "space_group": "P2_1", "property": "surface energy and band edges", "of": {"face": "(0 1 0)", "terminations": ["O, with 2 O at 0.18 Å beneath it as cut", "O, with PO at 1.38 Å beneath it as cut"]}, "method": {"name": "r²SCAN on a slab", "program": "dft"}, "notes": ["The cut breaks 9.4 Ba–O (2.70 to 3.14 Å) and 1.9 P–O (1.65 Å) bonds per nm², for the two new faces together.", "The slab's two sides differ, so its energy and stress are their means, and any pair of numbers is in the order of the terminations.", "The slab is bare and stoichiometric. A learned potential (PET-OMat) chose its cut.", "The remaining notes are on the crystal's structure and ground state.", "The gap in r²SCAN is typically 20 to 30% too narrow, by our tests."], "caution": "Some of these results are doubtful; see the notes after them.", "structure": {"cell": {"a": 7.388, "b": 13.424, "c": 7.46, "beta": 105.64}, "sites": [["Ba", "2a", 0.1148, 0, 0.2639], ["Ba", "2a", 0.163, 0.2163, 0.7048], ["P", "2a", 0.009, 0.7818, 0.8253], ["P", "2a", 0.0643, 0.4972, 0.2775], ["P", "2a", 0.3864, 0.6918, 0.8448], ["P", "2a", 0.3905, 0.4778, 0.8564], ["P", "2a", 0.3994, 0.7827, 0.4983], ["P", "2a", 0.4789, 0.4688, 0.2765], ["O", "2a", 0.0383, 0.3805, 0.3032], ["O", "2a", 0.0188, 0.2998, 0.9891], ["O", "2a", 0.0595, 0.5474, 0.4532], ["O", "2a", 0.0618, 0.0365, 0.8984], ["O", "2a", 0.0813, 0.1991, 0.2996], ["O", "2a", 0.2039, 0.821, 0.4327], ["O", "2a", 0.2272, 0.4104, 0.7952], ["O", "2a", 0.2374, 0.7727, 0.8556], ["O", "2a", 0.2759, 0.5082, 0.2533], ["O", "2a", 0.2939, 0.5879, 0.8676], ["O", "2a", 0.3691, 0.0316, 0.6132], ["O", "2a", 0.3971, 0.6903, 0.6374], ["O", "2a", 0.4319, 0.2077, 0.0205], ["O", "2a", 0.4638, 0.9859, 0.2433], ["O", "2a", 0.4726, 0.3598, 0.3478], ["O", "2a", 0.4964, 0.4574, 0.0725], ["O", "2a", 0.4905, 0.2532, 0.6297]], "relaxed_in": "r²SCAN", "starting_structure": "a calculated one from the Materials Project", "slab": {"atoms": 100, "thickness_A": 26.8, "surface_cell": {"a": 7.39, "b": 7.46, "gamma": 105.6}}}, "values": {"mean_surface_energy_J_per_m2": null, "ionisation_energy_eV": null, "electron_affinity_eV": null}, "ground_state": {"method": "r²SCAN", "program": "dft", "energy_above_hull_meV_per_atom": 0, "magnetic_order": "none"}, "notes_on_the_results": {"notes": ["As cut, the slab has an electric field inside, from a polar cut or from charge that passes between its sides, and it wasn't relaxed. Another termination of this face needn't have one. Such a field tilts a slab's levels, and makes its energy depend on its thickness. So its figures are unreliable, and none is given as a value.", "The remaining notes are on the crystal's structure and ground state.", "Learned potentials relaxed some other structures of this formula and put them higher, and DFT didn't calculate them, so one may still be lower."], "on_the_method": {"known_error": "None applies, since it gives no value."}}, "run_times": {"this_property": ["The learned potential PET-OMat, first guess at the structure, which DFT may not use (50 atoms): 13 s on 4 vCPUs (Intel Xeon).", "The learned potential PET-OMat, screening and relaxations of candidate slabs, 6 runs: from 5.1 min (at most 128 atoms, 1 face) to 21 min (at most 200 atoms, 7 faces) on 16 vCPUs, summing to 66 min.", "r²SCAN relaxation in a fixed cell, 7 runs (cell with vacuum): from 1.8 min (150 atoms, 4 k-points, 10 steps) to 5.8 min (150 atoms, 6 k-points, 10 steps) on 16 vCPUs, summing to 23 min.", "r²SCAN single point, 24 runs: from 15 s (100 atoms, 2 k-points, cell with vacuum) to 12 min (200 atoms, 32 k-points, cell with vacuum) on 16 vCPUs, summing to 57 min.", "r²SCAN single point with band energies, 4 runs: from 12 s (50 atoms, 12 k-points, bands at 1 k-point) to 6.0 min (150 atoms, 6 k-points, bands at 14 k-points, cell with vacuum) on 16 vCPUs, summing to 15 min.", "HSE06 single point (50 atoms, 12 k-points): 32 s on 32 vCPUs (AMD EPYC).", "HSE06 single point, 2 runs (100 atoms, 2 k-points, cell with vacuum): 74 s to 1.7 min each on 16 vCPUs (AMD EPYC).", "Together these used 44 vCPU-hours.", "These runs were for 7 cuts of its faces together."]}}